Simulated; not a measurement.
{"formula": "TaOBr2Cl", "space_group": "C2/m", "property": "refractive index and optical absorption", "method": {"name": "r²SCAN+rVV10 by independent particles, moved to HSE06's gap, without excitons, local fields, phonons or spin–orbit coupling", "program": "dft", "known_error": "In our tests on 54 crystals with direct gaps over 1.2 eV, it missed the refractive index measured below the gap by 3% on average, while Abbe numbers were about a quarter too high, and absorption near the edge was often only half the measured."}, "notes": ["Local fields would lower the index and the absorption most for light polarised perpendicular to its chains.", "The onsets share the error of HSE06's gap. In our tests on 25 oxides of early transition metals to which it gave 2 to 4 eV, HSE06 missed the measured gap, mostly an edge of absorption, by 0.4 eV on average, and was usually too wide.", "The remaining notes are on the crystal's structure and ground state.", "The gap of a halide in r²SCAN+rVV10 is typically 25 to 35% too narrow, by our tests.", "With spin–orbit coupling a gap in r²SCAN+rVV10 is usually too narrow, so it needn't be nearer the real one than the gap without."], "caution": "Some of these results are doubtful; see the notes after them.", "structure": {"cell": {"a": 13.228, "b": 3.804, "c": 11.538, "beta": 121.75}, "sites": [["Ta", "4i", 0.132, 0, 0.2016], ["O", "4i", 0.3808, 0, 0.8197], ["Br", "4i", 0.1081, 0, 0.9543], ["Br", "4i", 0.3469, 0, 0.31], ["Cl", "4i", 0.1157, 0, 0.3885]], "relaxed_in": "r²SCAN+rVV10", "starting_structure": "a calculated one from the Open Quantum Materials Database"}, "values": {"refractive_index_at_long_wavelengths": 2.16, "electronic_permittivity": 4.64, "refractive_index_at_589_nm": 2.27, "refractive_index_at_589_nm_by_polarisation": {"along b": 2.19, "at 18° from c": 2.21, "at 13° from a": 2.39}, "birefringence_at_long_wavelengths": 0.158, "birefringence_at_589_nm": 0.197, "abbe_number": 13, "onset_of_direct_absorption_at_1_per_μm_eV": 3.49, "onset_above_band_gap_eV": 0.04, "onset_of_direct_absorption_at_10_per_μm_eV": 3.86, "direct_absorption_at_589_nm_per_μm": 0, "efficiency_of_an_ideal_solar_cell_0.5_μm_thick_by_direct_absorption_percent": 1.3}, "ground_state": {"method": "r²SCAN+rVV10", "program": "dft", "energy_above_hull_meV_per_atom": 2, "magnetic_order": "none"}, "notes_on_the_results": {"notes": ["Every transition is moved up by 0.75 eV, which makes the least direct gap 3.47 eV, as in HSE06. That is also its band gap, to within 0.02 eV.", "The transition across r²SCAN+rVV10's least direct gap, at Γ, is weak: its Kane energy 2|p|²/m is 0.03 eV, as a mean over polarisations. That is summed over the 2 transitions within about 0.03 eV of the lowest. The first transition at that point whose mean Kane energy is 1 eV or more lies 0.31 eV higher.", "Some polarisation reaches 1 per μm at 3.47 eV, and at 3.69 eV all of them do, a spread of 0.21 eV. The first polarisation lies at 59° from c and the last at 26° from c, 85° apart.", "Up to 10 eV, the mean ε₂, smoothed by 0.1 eV, has peaks of 7.2 at 4.2 eV, 4.6 at 6.8 eV and 3.3 at 8.6 eV.", "Spin–orbit coupling, which is left out, narrows the least direct gap by 0.15 eV, and may move the onsets by as much."]}, "run_times": {"this_property": ["HSE06 single point with band energies, 2 runs (10 atoms, 36 k-points): 10 s (bands at 1 k-point) and 16 s (bands at 3 k-points) on 16 vCPUs (Intel Xeon).", "r²SCAN+rVV10 single point with independent-particle optics (10 atoms, 80 k-points, 40-point k-mesh for the optics, 96 bands, k·p interpolation between the k-points): 69 s on 4 vCPUs (Intel Xeon).", "r²SCAN+rVV10 single point with independent-particle optics (10 atoms, 80 k-points, 1 k-point for the optics, 31 empty bands): 42 s on 4 vCPUs (Intel Xeon).", "Together these used 14 vCPU-minutes."]}}